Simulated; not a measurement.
{"formula": "Sr2GeSe3", "space_group": "C2/c", "property": "spin–orbit splittings at the band edges", "method": {"name": "r²SCAN with spin–orbit coupling", "program": "dft", "known_error": "In our tests on 11 semiconductors with no atom heavier than tellurium, r²SCAN's split-off energies were typically 5% under the measured ones (in Carrier and Wei, arXiv:cond-mat/0403409), while its gaps are usually too narrow, and its spin splittings have had only one test against measurement (Sakano et al., arXiv:1205.3005)."}, "notes": ["The bands, and so the gap, were made self-consistent with spin–orbit coupling, with no atom moved.", "The crystal has an inversion, which with time reversal keeps every level twofold, so no band's spins are split.", "Coordinates of k are in the reciprocal axes of the conventional cell.", "The remaining notes are on the crystal's structure and ground state.", "The gap in r²SCAN+rVV10 is typically 20 to 30% too narrow, by our tests."], "values": {"r²SCAN_gap_without_the_coupling_eV": 2.45, "r²SCAN_gap_with_the_coupling_eV": 2.42, "valence_top_at": "near k = (0.25, 0, −0.46)", "conduction_bottom_at": "zone-boundary point k = (0.5, 0.5, 0)", "valence_spin_splitting_meV": 0, "valence_spin_splitting_coefficient_α_eV_Å": 0, "conduction_spin_splitting_meV": 0, "conduction_spin_splitting_coefficient_α_eV_Å": 0}, "structure": {"cell": {"a": 13.571, "b": 6.158, "c": 8.595, "beta": 108.47}, "sites": [["Sr", "8f", 0.1687, 0.0014, 0.0843], ["Ge", "4e", 0, 0.4674, 0.25], ["Se", "4e", 0, 0.0554, 0.25], ["Se", "8f", 0.1567, 0.499, 0.5785]], "relaxed_in": "r²SCAN+rVV10", "starting_structure": "a calculated one from the Alexandria database"}, "ground_state": {"method": "r²SCAN+rVV10", "program": "dft", "energy_above_hull_meV_per_atom": 90, "magnetic_order": "none"}, "notes_on_the_results": {"notes": ["Without the coupling, neither edge is a threefold level that lies clear of the other bands, so no split-off energy is given."]}, "run_times": {"this_property": ["r²SCAN single point, 2 runs (12 atoms): 9 s (30 k-points) and 19 s (120 k-points) on 4 vCPUs (AMD EPYC).", "r²SCAN single point with band energies, 2 runs (12 atoms, 30 k-points): 16 s (bands at 75 k-points) and 16 s (bands at 68 k-points) on 16 vCPUs (AMD EPYC).", "r²SCAN+SOC single point with band energies (12 atoms, 30 k-points, with a search for the band edges over many further k-points): 28 s on 16 vCPUs (AMD EPYC).", "Together these used 18 vCPU-minutes."]}}